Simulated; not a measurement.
{"formula": "Sc3Pd12Bi", "space_group": "P4/mmm", "property": "relaxed structure and formation energy", "method": {"name": "r²SCAN", "program": "our DFT code", "known_error": "On alloys and other crystals with few anions or none in our tests, it missed measured formation enthalpies by 0.05 eV per atom and volumes by 1.5% on average. Its competing phases and elements may have used any of our builds. Put on one zero, their energies agreed within 0.13 meV per atom in nine of ten, but about one magnetic run in fifty ended in another state."}, "notes": ["A learned potential took the relaxation's first steps, and DFT finished it. No distortion of lower symmetry was looked for, except any that an order of spins or orbitals brings, so the crystal may be unstable against one.", "The values with spin–orbit coupling rest on a further run, with no atom moved. All the others leave it out. In our tests on six compounds, our DFT code and VASP differed by 0.01 eV per atom on average in the coupling's effect on the formation energy.", "The hull is built from a list of measured and predicted phases of these elements, in the same method. Most of those were relaxed by a learned potential and then loosely by DFT, which in a few left the potential's cell as it was.", "In our tests the cohesive energies of 22 transition metals missed by 0.4 eV per atom on average, and a compound carries its elements' errors in proportion.", "Without spin–orbit coupling, which lowers free atoms of Tl, Pb, Bi and Po, the cohesive energy is too high.", "The states at the Fermi level are averaged over about 0.1 eV.", "A label such as Sc1 counts that element's sites, in the structure's order.", "The formation energy is relative to hcp Sc (ferromagnetic in r²SCAN, unlike the real metal; the moments lower that metal by about 40 meV per Sc atom), fcc Pd (ferromagnetic in r²SCAN, unlike the real metal; the moments lower that metal by about 10 meV per Pd atom) and rhombohedral Bi.", "Our list of phases has no other structure of this formula, so none was compared."], "values": {"formation_energy_eV_per_atom": -0.717, "energy_above_hull_meV_per_atom": 1, "cohesive_energy_eV_per_atom": 4.69, "band_gap_eV": 0.0, "states_at_fermi_level_per_eV_per_atom": 0.38, "unenhanced_sommerfeld_coefficient_mJ_per_K2_per_mol_of_atoms": 0.9, "density_g_per_cm3": 10.48, "volume_Å3_per_atom": 16.05, "magnetic_order": "none", "formation_energy_with_spin_orbit_eV_per_atom": -0.7, "band_gap_with_spin_orbit_eV": 0.0, "states_at_fermi_level_with_spin_orbit_per_eV_per_atom": 0.43, "dimensions_of_bonding": 3, "is_polar": false, "nearest_neighbours_Å": {"Sc–Pd": 2.77, "Pd–Pd": 2.79, "Pd–Bi": 2.83}, "neighbours": {"Sc1 and Sc2": "12 Pd at 2.77 to 2.84 Å [cuboctahedron]", "Pd1 and Pd3": "8 Pd at 2.79 to 2.83 Å and 4 Sc at 2.83 Å [cuboctahedron]", "Pd2": "4 Bi at 2.83 Å and 8 Pd at 2.90 Å [cuboctahedron]", "Pd4": "4 Sc (2 at 2.77 and 2 at 2.81 Å) and 8 Pd (2 at 2.81 and 6 at 2.83 Å) [cuboctahedron]", "Pd5": "8 Pd (2 at 2.79, 4 at 2.83 and 2 at 2.90 Å), 2 Sc at 2.84 Å and 2 Bi at 2.90 Å [cuboctahedron]", "Bi": "12 Pd (4 at 2.83 and 8 at 2.90 Å) [cuboctahedron]"}, "shortest_distances_of_other_pairs_Å": {"Sc–Sc": 3.89}, "lowest_mixture_of_other_formulas": [{"formula": "Sc2Pd9Bi", "space_group": "P4/mmm", "share_of_atoms": 0.75, "formation_energy_eV_per_atom": -0.668, "structure_is_from": "Alexandria"}, {"formula": "ScPd3", "space_group": "Pm-3m", "share_of_atoms": 0.25, "formation_energy_eV_per_atom": -0.867, "structure_is_from": "the Materials Project"}], "energy_above_that_mixture_meV_per_atom": 1}, "structure": {"cell": {"a": 4.006, "c": 16.006}, "sites": [["Sc", "1a", 0, 0, 0], ["Sc", "2g", 0, 0, 0.2431], ["Pd", "1c", 0.5, 0.5, 0], ["Pd", "1d", 0.5, 0.5, 0.5], ["Pd", "2h", 0.5, 0.5, 0.2479], ["Pd", "4i", 0, 0.5, 0.1232], ["Pd", "4i", 0, 0.5, 0.3691], ["Bi", "1b", 0, 0, 0.5]], "relaxed_in": "r²SCAN", "before_relaxation": {"source": "a calculated one from the Alexandria database", "space_group": "P4/mmm", "cell": {"a": 4.041, "c": 16.16}, "sites": [["Sc", "1a", 0, 0, 0], ["Sc", "2g", 0, 0, 0.2422], ["Pd", "1c", 0.5, 0.5, 0], ["Pd", "1d", 0.5, 0.5, 0.5], ["Pd", "2h", 0.5, 0.5, 0.2477], ["Pd", "4i", 0, 0.5, 0.123], ["Pd", "4i", 0, 0.5, 0.3689], ["Bi", "1b", 0, 0, 0.5]]}}, "notes_on_the_results": {"notes": ["The relaxed crystal is itself among the listed phases, one from Alexandria.", "No lower state came from starting with parallel spins."]}, "run_times": {"relaxation_and_ground_state": ["The learned potential PET-MAD, first guess at the structure, which DFT may not use (16 atoms): 15 s on 4 vCPUs (AMD EPYC).", "Our DFT code, r²SCAN single point, 2 runs (16 atoms): 15 s (243 k-points, light settings) and 22 s (32 k-points, spin-polarised) on 4 vCPUs.", "Our DFT code, r²SCAN single point, 3 runs (16 atoms): from 13 s to 14 s (both of those: 243 k-points, spin-polarised, light settings) on 16 vCPUs (AMD EPYC), summing to 41 s.", "Our DFT code, r²SCAN relaxation (16 atoms, 243 k-points, 5 steps): 14 s on 16 vCPUs (AMD EPYC).", "Our DFT code, r²SCAN single point with band energies (16 atoms, 196 k-points, bands at 103 k-points): 36 s on 16 vCPUs (Intel Xeon).", "Our DFT code, r²SCAN single point with density of states (16 atoms, 98 k-points, 784-point k-mesh for the density of states): 13 s on 16 vCPUs (AMD EPYC).", "Our DFT code, r²SCAN+SOC single point with density of states (16 atoms, 98 k-points, 784-point k-mesh for the density of states): 45 s on 16 vCPUs (AMD EPYC).", "Together these used 43 vCPU-minutes."]}}